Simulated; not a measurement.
{"formula": "CeSb", "space_group": "Fm-3m", "property": "relaxed structure and formation energy", "method": {"name": "r²SCAN+rVV10", "program": "dft", "known_error": "On compounds with a large volume per atom in our tests, it missed measured formation enthalpies by 0.06 eV per atom and volumes by 1.7% on average."}, "notes": ["A learned potential took the relaxation's first steps, and DFT finished it. No distortion of lower symmetry was looked for, except any that an order of spins or orbitals brings, so the crystal may be unstable against one.", "The hull is built from a list of measured and predicted phases of these elements, in the same method. Most of those were relaxed by a learned potential and then loosely by DFT, which in a few left the potential's cell as it was.", "The formation energy is relative to fcc Ce and rhombohedral Sb.", "r²SCAN leaves the 4f electron of trivalent Ce at the Fermi level, which can make an insulator a metal. A partly filled 4f shell has several states in r²SCAN, and a calculation can end in one that is up to 0.1 eV per atom above the lowest.", "r²SCAN+rVV10 can give a metal moments that are too large, or that the real one lacks, and can choose the wrong order.", "The moment on Ce is the spin alone, without the orbital moment, which opposes the spin and is usually larger."], "caution": "Some of these results are doubtful; see the notes after them.", "values": {"formation_energy_eV_per_atom": -1.364, "energy_above_hull_meV_per_atom": 0, "cohesive_energy_eV_per_atom": 4.93, "band_gap_eV": 0.0, "states_at_fermi_level_per_eV_per_atom": null, "unenhanced_sommerfeld_coefficient_mJ_per_K2_per_mol_of_atoms": null, "density_g_per_cm3": 6.48, "volume_Å3_per_atom": 33.56, "magnetic_order": "antiferromagnetic", "kind_of_order_is_decided_in_this_method": false, "net_moment_μB_per_formula_unit": 0.0, "formation_energy_with_spin_orbit_eV_per_atom": -1.364, "band_gap_with_spin_orbit_eV": 0.0, "states_at_fermi_level_with_spin_orbit_per_eV_per_atom": null, "dimensions_of_bonding": 3, "is_polar": false, "nearest_neighbours_Å": {"Ce–Sb": 3.23}, "neighbours": {"Ce": "6 Sb at 3.23 Å [octahedron]", "Sb": "6 Ce at 3.23 Å [octahedron]"}, "lowest_mixture_of_other_formulas": [{"formula": "Ce4Sb3", "space_group": "I-43d", "share_of_atoms": 0.5, "formation_energy_eV_per_atom": -1.215, "structure_is_from": "the Materials Project"}, {"formula": "Ce3Sb4", "space_group": "I-43d", "share_of_atoms": 0.5, "formation_energy_eV_per_atom": -1.098, "structure_is_by_analogy": true}], "energy_above_that_mixture_meV_per_atom": -207}, "measured": ["The measured enthalpy of formation is −1.31 eV per atom, at 300 K, taken here to be of the form with space group Fm-3m (quoted by Xie et al., INL/JOU--18-50161, 2018).", "The measured topological class is trivial, at 40 K, by soft-x-ray angle-resolved photoemission, on a single crystal (Oinuma et al., arXiv:1707.05100, 2017).", "The measured magnetic order is antiferromagnetic, with up-up-down-down layers, k = (0, 0, 1/2), at 5.6 K, by neutron diffraction, on a single crystal (Fang et al., arXiv:2005.12468, 2020).", "The measured ordered moment of its Ce atoms is about 2 μB (quoted by Arai et al., arXiv:2105.11772, 2021). In Ce the orbital moment opposes the spin and is often the larger, so the measured moment can't be compared with a calculated spin, and any nearness of the two is chance.", "The measured Néel temperature is about 17 K, by magnetic susceptibility, on a single crystal (Guo et al., arXiv:1611.02927, 2016).", "The measured bulk modulus is 71.5 ± 3 GPa, from the lattice constant under pressure (quoted by Singh et al., Turkish Journal of Physics, 2008).", "The measured melting point is 2033 K (quoted by Naseska et al., arXiv:2309.02331, 2023).", "A measured enthalpy of formation is usually for about 298 K, and from the elements in their standard states. It includes zero-point motion and the heat that the compound and its elements take up from 0 K, which a calculated formation energy leaves out.", "A real order can be non-collinear, or repeat over a longer distance than any of the few arrangements that are calculated.", "An ordered moment that is measured by neutrons includes the orbital part, and in an antiferromagnet is lowered by zero-point fluctuations of the spins, while a calculated one is the spin within a sphere.", "Measured: band gap 0 eV (a metal, no gap).", "Measured: formation enthalpy -252 kJ/mol, or -1.306 eV/atom (calorimetry).", "Measured: formation enthalpy -253 kJ/mol (powder, 300 K, calorimetry).", "Measured: formation enthalpy -252 kJ/mol (calorimetry).", "Measured: saturation moment per atom 1 μB (field-aligned paramagnetic phase above the 1/3 plateau, single crystal, SQUID magnetometry)."], "structure": {"cell": {"a": 6.451}, "sites": [["Ce", "4a", 0, 0, 0], ["Sb", "4b", 0.5, 0.5, 0.5]], "relaxed_in": "r²SCAN+rVV10", "before_relaxation": {"source": "a calculated one from the Materials Project", "space_group": "Fm-3m", "cell": {"a": 6.486}, "sites": [["Ce", "4a", 0, 0, 0], ["Sb", "4b", 0.5, 0.5, 0.5]]}}, "notes_on_the_results": {"notes": ["The values with spin–orbit coupling rest on a further run, with no atom moved and the spins started along c. All the others leave it out. The states vary steeply with energy near the Fermi level, so their average can be far from the density at that level itself.", "Learned potentials relaxed some other structures of this formula and put them higher, and DFT didn't calculate them. The nearest is in space group P4/mmm, and is estimated to lie about 265 meV per atom higher.", "The relaxed crystal is itself among the listed phases, one from the Materials Project, and the Materials Project or the COD lists a sample in its space group.", "The magnetic order is undecided, since the lowest states are too close to rank with confidence.", "Any gap is under 0.05 eV, as the valence and conduction bands touch or nearly do.", "No value is given for the states at the Fermi level or the Sommerfeld coefficient, since the states vary too steeply with energy there for an average to describe them."]}, "run_times": {"relaxation_and_ground_state": ["r²SCAN+rVV10 single point, 6 runs: from 5 s (2 atoms, 10×10×10 k-mesh, light settings) to 23 s (4 atoms, 500 k-points, spin-polarised, light settings) on 4 vCPUs (AMD EPYC), summing to 82 s.", "r²SCAN+rVV10 single point (8 atoms, 432 k-points, spin-polarised, light settings): 19 s on 16 vCPUs (AMD EPYC).", "r²SCAN+rVV10 relaxation (2 atoms, 11×11×11 k-mesh, spin-polarised, 5 steps): 34 s on 4 vCPUs (AMD EPYC).", "r²SCAN+rVV10 relaxation, 3 runs (spin-polarised): from 17 s (2 atoms, 15×15×15 k-mesh, 2 steps) to 62 s (4 atoms, 1,728 k-points, 4 steps) on 16 vCPUs (AMD EPYC), summing to 1.7 min.", "r²SCAN+rVV10 single point with band energies (4 atoms, 1,728 k-points, bands at 180 k-points, spin-polarised): 52 s on 16 vCPUs (Intel Xeon).", "r²SCAN+rVV10 single point with density of states (4 atoms, 1,323 k-points, spin-polarised): 31 s on 16 vCPUs (AMD EPYC).", "r²SCAN+rVV10+SOC single point with density of states (4 atoms, 1,323 k-points): 6.4 min on 16 vCPUs (AMD EPYC).", "Together these used 2.7 vCPU-hours."]}}